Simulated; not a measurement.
{"material": "amorphous Si₀.₉B₀.₁O₁.₉₅ on 4H-SiC", "family": "amorphous insulators on GaN and silicon carbide", "design": {"channel": "4H-SiC", "host": "Si", "guest": "B", "share": 0.1, "nitrogen": 0}, "what": "one periodic stack of amorphous Si₀.₉B₀.₁O₁.₉₅ and 4H-SiC(0001), with two interfaces", "formula": "B4C120H24O84Si153", "method": "Quenched from the melt with the learned potential PET-MAD, and partly relaxed in r²SCAN with the channel's inner planes held. The barriers use this stack's line-up, HSE06 edges for the channel, and dielectric-dependent PBE0 edges for the vibrating glass. The channel is two mirrored halves, whose backs are capped with hydrogen and face each other across a gap.", "check_against_measurements": {"summary": "Barriers for holes were compared with 18 photoemission values from three groups, mostly of simple oxides on GaN. A change of insulator within one group's values was 0.63 eV off, against 1.03 eV for predicting no change, but among the metal oxides alone it was hardly better than predicting no change. Barriers for electrons failed the same check (1.6 eV off, no better than no change), and oxynitrides, the interface's own dipole and the other properties are unchecked.", "properties": {"barrier for holes": {"bar": "missed, with an error in a change of 0.63 eV, where 0.5 was allowed and predicting no change gives 1.03", "least_change_taken_as_resolved": "0.65 eV"}}, "failed": {"barrier for electrons": "an error in a change of 1.63 eV, against a bar of 0.50 and 1.60 for predicting no change"}}, "known_limit": "Against 12 measured cases on GaN and SiC, ten of this method's conduction edges were within about 0.8 eV, as often high as low. MgO's was about 3 eV too low, and that of an oxide of Al and Ti 1.5 eV too high. So a change in the barrier for electrons between insulators was no better than predicting none.", "caveats": ["By our own rule, a cell is partly crystallised if its cations' strongest Bragg peak is over half a perfect crystal's. Glassy ones have 0.15 to 0.4 of it, and some lie between.", "The hybrid's gaps of these glasses can miss those of real films by about 2 eV either way. Silica's is 9.9 eV against a measured 8.9 (Afanas'ev and Stesmans, 2000), and MgO's barriers on GaN are 2.3 eV for holes and 0.1 for electrons, against a measured 1.2 and 2.8 (Supardan and colleagues, 2019)."], "against_photoemission": "This very pair wasn't compared. In the check's SiO₂ on 4H-SiC, the insulator's conduction edge over the channel's valence edge is 0.13 eV above one group's measured value, and the barrier for holes is 0.88 eV above one group's measured value. This design may miss by another amount.", "quench_ps": 13.8, "partly_crystallised": false, "strongest_bragg_peak_of_the_cations": 0.208, "barriers_ev": {"electrons": 3.278, "holes": 3.605}, "r2scan_gap_at_one_k_point_ev": 2.771, "largest_force_left_ev_angstrom": 0.13, "structure_from_learned_potential": {"lattice_angstrom": [[9.228, 5.328, 0.0], [-9.228, 5.328, 0.0], [0.0, 0.0, 46.215]], "sites_fractional": [["Si", 0.0005, 0.503, 0.5909], ["Si", 0.1695, 0.8367, 0.5916], ["Si", 0.0017, 0.0025, 0.5919], ["Si", 0.1648, 0.3379, 0.5917], ["Si", 0.3313, 0.6675, 0.5907], ["Si", 0.334, 0.1699, 0.5933], ["Si", 0.4982, 0.5064, 0.5926], ["Si", 0.6685, 0.8389, 0.5933], ["Si", 0.4907, 0.9977, 0.5937], ["Si", 0.672, 0.343, 0.5957], ["Si", 0.8342, 0.6684, 0.5937], ["Si", 0.8309, 0.1651, 0.5936], ["C", 0.1663, 0.6696, 0.5776], ["C", 0.3325, 0.0047, 0.5784], ["C", 0.1682, 0.1713, 0.5798], ["C", 0.3322, 0.5015, 0.5779], ["C", 0.5, 0.8358, 0.5797], ["C", 0.5025, 0.3382, 0.5811], ["C", 0.6683, 0.6713, 0.5801], ["C", 0.8343, 0.0022, 0.5789], ["C", 0.663, 0.1686, 0.5822], ["C", 0.8338, 0.5031, 0.5793], ["C", 0.0001, 0.8342, 0.5798], ["C", 0.9955, 0.3324, 0.5788], ["Si", 0.1665, 0.6671, 0.5376], ["Si", 0.3334, 0.0011, 0.5381], ["Si", 0.1671, 0.1676, 0.5385], ["Si", 0.3332, 0.5, 0.5378], ["Si", 0.5002, 0.8339, 0.5386], ["Si", 0.5008, 0.3341, 0.5392], ["Si", 0.6671, 0.6677, 0.5388], ["Si", 0.8335, 0.0004, 0.5383], ["Si", 0.6658, 0.1674, 0.5396], ["Si", 0.833, 0.5003, 0.5385], ["Si", 0.9996, 0.8329, 0.5386], ["Si", 0.9988, 0.3326, 0.5382], ["C", 0.1667, 0.5, 0.525], ["C", 0.3333, 0.8333, 0.525], ["C", 0.1667, 1.0, 0.525], ["C", 0.3333, 0.3333, 0.525], ["C", 0.5, 0.6667, 0.525], ["C", 0.5, 0.1667, 0.525], ["C", 0.6667, 0.5, 0.525], ["C", 0.8333, 0.8333, 0.525], ["C", 0.6667, 1.0, 0.525], ["C", 0.8333, 0.3333, 0.525], ["C", 0.0, 0.6667, 0.525], ["C", 0.0, 0.1667, 0.525], ["Si", 0.1667, 0.5, 0.484], ["Si", 0.3333, 0.8333, 0.484], ["Si", 0.1667, 1.0, 0.484], ["Si", 0.3333, 0.3333, 0.484], ["Si", 0.5, 0.6667, 0.484], ["Si", 0.5, 0.1667, 0.484], ["Si", 0.6667, 0.5, 0.484], ["Si", 0.8333, 0.8333, 0.484], ["Si", 0.6667, 1.0, 0.484], ["Si", 0.8333, 0.3333, 0.484], ["Si", 0.0, 0.6667, 0.484], ["Si", 0.0, 0.1667, 0.484], ["C", 0.1667, 0.6667, 0.4704], ["C", 0.3333, 0.0, 0.4704], ["C", 0.1667, 0.1667, 0.4704], ["C", 0.3333, 0.5, 0.4704], ["C", 0.5, 0.8333, 0.4704], ["C", 0.5, 0.3333, 0.4704], ["C", 0.6667, 0.6667, 0.4704], ["C", 0.8333, 0.0, 0.4704], ["C", 0.6667, 0.1667, 0.4704], ["C", 0.8333, 0.5, 0.4704], ["C", 0.0, 0.8333, 0.4704], ["C", 0.0, 0.3333, 0.4704], ["Si", 0.1667, 0.6667, 0.4295], ["Si", 0.3333, 0.0, 0.4295], ["Si", 0.1667, 0.1667, 0.4295], ["Si", 0.3333, 0.5, 0.4295], ["Si", 0.5, 0.8333, 0.4295], ["Si", 0.5, 0.3333, 0.4295], ["Si", 0.6667, 0.6667, 0.4295], ["Si", 0.8333, 0.0, 0.4295], ["Si", 0.6667, 0.1667, 0.4295], ["Si", 0.8333, 0.5, 0.4295], ["Si", 0.0, 0.8333, 0.4295], ["Si", 0.0, 0.3333, 0.4295], ["C", 1.0, 0.5, 0.416], ["C", 0.1667, 0.8333, 0.416], ["C", 0.0, 0.0, 0.416], ["C", 0.1667, 0.3333, 0.416], ["C", 0.3333, 0.6667, 0.416], ["C", 0.3333, 0.1667, 0.416], ["C", 0.5, 0.5, 0.416], ["C", 0.6667, 0.8333, 0.416], ["C", 0.5, 1.0, 0.416], ["C", 0.6667, 0.3333, 0.416], ["C", 0.8333, 0.6667, 0.416], ["C", 0.8333, 0.1667, 0.416], ["Si", 1.0, 0.5, 0.3751], ["Si", 0.1667, 0.8333, 0.3751], ["Si", 0.0, 0.0, 0.3751], ["Si", 0.1667, 0.3333, 0.3751], ["Si", 0.3333, 0.6667, 0.3751], ["Si", 0.3333, 0.1667, 0.3751], ["Si", 0.5, 0.5, 0.3751], ["Si", 0.6667, 0.8333, 0.3751], ["Si", 0.5, 1.0, 0.3751], ["Si", 0.6667, 0.3333, 0.3751], ["Si", 0.8333, 0.6667, 0.3751], ["Si", 0.8333, 0.1667, 0.3751], ["C", 0.1667, 0.6667, 0.3614], ["C", 0.3333, 0.0, 0.3614], ["C", 0.1667, 0.1667, 0.3614], ["C", 0.3333, 0.5, 0.3614], ["C", 0.5, 0.8333, 0.3614], ["C", 0.5, 0.3333, 0.3614], ["C", 0.6667, 0.6667, 0.3614], ["C", 0.8333, 0.0, 0.3614], ["C", 0.6667, 0.1667, 0.3614], ["C", 0.8333, 0.5, 0.3614], ["C", 0.0, 0.8333, 0.3614], ["C", 0.0, 0.3333, 0.3614], ["H", 0.1667, 0.6667, 0.3383], ["H", 0.3333, 0.0, 0.3383], ["H", 0.1667, 0.1667, 0.3383], ["H", 0.3333, 0.5, 0.3383], ["H", 0.5, 0.8333, 0.3383], ["H", 0.5, 0.3333, 0.3383], ["H", 0.6667, 0.6667, 0.3383], ["H", 0.8333, 0.0, 0.3383], ["H", 0.6667, 0.1667, 0.3383], ["H", 0.8333, 0.5, 0.3383], ["H", 0.0, 0.8333, 0.3383], ["H", 0.0, 0.3333, 0.3383], ["Si", 0.9985, 0.5024, 0.0002], ["Si", 0.1731, 0.8421, 0.9969], ["Si", 0.0008, 0.005, 0.0002], ["Si", 0.168, 0.3357, 0.0023], ["Si", 0.337, 0.6639, 0.9975], ["Si", 0.3347, 0.1752, 0.0004], ["Si", 0.5031, 0.5029, 0.0026], ["Si", 0.6735, 0.8421, 0.9987], ["Si", 0.4969, 0.0065, 0.9977], ["Si", 0.6681, 0.3369, 0.0019], ["Si", 0.8348, 0.6672, 0.0001], ["Si", 0.8342, 0.1691, 0.0016], ["C", 0.1707, 0.6713, 0.0108], ["C", 0.3335, 0.0058, 0.0129], ["C", 0.1667, 0.1681, 0.0145], ["C", 0.3352, 0.503, 0.0149], ["C", 0.5011, 0.8373, 0.0106], ["C", 0.5017, 0.3354, 0.0151], ["C", 0.67, 0.673, 0.0129], ["C", 0.8354, 0.0031, 0.015], ["C", 0.6652, 0.1673, 0.0132], ["C", 0.8347, 0.5031, 0.0154], ["C", 0.0034, 0.8366, 0.0116], ["C", 0.0011, 0.3374, 0.0137], ["Si", 0.1678, 0.668, 0.0534], ["Si", 0.3331, 0.0009, 0.054], ["Si", 0.1665, 0.1664, 0.0549], ["Si", 0.3335, 0.5011, 0.0551], ["Si", 0.5001, 0.8341, 0.0533], ["Si", 0.5, 0.3332, 0.0553], ["Si", 0.6676, 0.6683, 0.0543], ["Si", 0.8335, 0.0001, 0.055], ["Si", 0.6657, 0.166, 0.0544], ["Si", 0.8336, 0.5006, 0.0552], ["Si", 0.0012, 0.8339, 0.0537], ["Si", 0.0001, 0.3342, 0.0547], ["C", 0.1667, 0.5, 0.068], ["C", 0.3333, 0.8333, 0.068], ["C", 0.1667, 1.0, 0.068], ["C", 0.3333, 0.3333, 0.068], ["C", 0.5, 0.6667, 0.068], ["C", 0.5, 0.1667, 0.068], ["C", 0.6667, 0.5, 0.068], ["C", 0.8333, 0.8333, 0.068], ["C", 0.6667, 1.0, 0.068], ["C", 0.8333, 0.3333, 0.068], ["C", 0.0, 0.6667, 0.068], ["C", 0.0, 0.1667, 0.068], ["Si", 0.1667, 0.5, 0.109], ["Si", 0.3333, 0.8333, 0.109], ["Si", 0.1667, 1.0, 0.109], ["Si", 0.3333, 0.3333, 0.109], ["Si", 0.5, 0.6667, 0.109], ["Si", 0.5, 0.1667, 0.109], ["Si", 0.6667, 0.5, 0.109], ["Si", 0.8333, 0.8333, 0.109], ["Si", 0.6667, 1.0, 0.109], ["Si", 0.8333, 0.3333, 0.109], ["Si", 0.0, 0.6667, 0.109], ["Si", 0.0, 0.1667, 0.109], ["C", 0.1667, 0.6667, 0.1226], ["C", 0.3333, 0.0, 0.1226], ["C", 0.1667, 0.1667, 0.1226], ["C", 0.3333, 0.5, 0.1226], ["C", 0.5, 0.8333, 0.1226], ["C", 0.5, 0.3333, 0.1226], ["C", 0.6667, 0.6667, 0.1226], ["C", 0.8333, 0.0, 0.1226], ["C", 0.6667, 0.1667, 0.1226], ["C", 0.8333, 0.5, 0.1226], ["C", 0.0, 0.8333, 0.1226], ["C", 0.0, 0.3333, 0.1226], ["Si", 0.1667, 0.6667, 0.1635], ["Si", 0.3333, 0.0, 0.1635], ["Si", 0.1667, 0.1667, 0.1635], ["Si", 0.3333, 0.5, 0.1635], ["Si", 0.5, 0.8333, 0.1635], ["Si", 0.5, 0.3333, 0.1635], ["Si", 0.6667, 0.6667, 0.1635], ["Si", 0.8333, 0.0, 0.1635], ["Si", 0.6667, 0.1667, 0.1635], ["Si", 0.8333, 0.5, 0.1635], ["Si", 0.0, 0.8333, 0.1635], ["Si", 0.0, 0.3333, 0.1635], ["C", 1.0, 0.5, 0.177], ["C", 0.1667, 0.8333, 0.177], ["C", 0.0, 0.0, 0.177], ["C", 0.1667, 0.3333, 0.177], ["C", 0.3333, 0.6667, 0.177], ["C", 0.3333, 0.1667, 0.177], ["C", 0.5, 0.5, 0.177], ["C", 0.6667, 0.8333, 0.177], ["C", 0.5, 1.0, 0.177], ["C", 0.6667, 0.3333, 0.177], ["C", 0.8333, 0.6667, 0.177], ["C", 0.8333, 0.1667, 0.177], ["Si", 1.0, 0.5, 0.2179], ["Si", 0.1667, 0.8333, 0.2179], ["Si", 0.0, 0.0, 0.2179], ["Si", 0.1667, 0.3333, 0.2179], ["Si", 0.3333, 0.6667, 0.2179], ["Si", 0.3333, 0.1667, 0.2179], ["Si", 0.5, 0.5, 0.2179], ["Si", 0.6667, 0.8333, 0.2179], ["Si", 0.5, 1.0, 0.2179], ["Si", 0.6667, 0.3333, 0.2179], ["Si", 0.8333, 0.6667, 0.2179], ["Si", 0.8333, 0.1667, 0.2179], ["C", 0.1667, 0.6667, 0.2316], ["C", 0.3333, 0.0, 0.2316], ["C", 0.1667, 0.1667, 0.2316], ["C", 0.3333, 0.5, 0.2316], ["C", 0.5, 0.8333, 0.2316], ["C", 0.5, 0.3333, 0.2316], ["C", 0.6667, 0.6667, 0.2316], ["C", 0.8333, 0.0, 0.2316], ["C", 0.6667, 0.1667, 0.2316], ["C", 0.8333, 0.5, 0.2316], ["C", 0.0, 0.8333, 0.2316], ["C", 0.0, 0.3333, 0.2316], ["H", 0.1667, 0.6667, 0.2547], ["H", 0.3333, 0.0, 0.2547], ["H", 0.1667, 0.1667, 0.2547], ["H", 0.3333, 0.5, 0.2547], ["H", 0.5, 0.8333, 0.2547], ["H", 0.5, 0.3333, 0.2547], ["H", 0.6667, 0.6667, 0.2547], ["H", 0.8333, 0.0, 0.2547], ["H", 0.6667, 0.1667, 0.2547], ["H", 0.8333, 0.5, 0.2547], ["H", 0.0, 0.8333, 0.2547], ["H", 0.0, 0.3333, 0.2547], ["O", 0.1873, 0.3372, 0.9673], ["Si", 0.3382, 0.9569, 0.9394], ["O", 0.3323, 0.2419, 0.7891], ["O", 0.41, 0.1626, 0.6839], ["O", 0.4922, 0.5249, 0.6272], ["O", 0.1118, 0.0238, 0.7525], ["O", 0.4863, 0.0045, 0.7153], ["O", 0.7055, 0.8713, 0.9634], ["O", 0.0793, 0.7352, 0.8284], ["O", 0.5225, 0.8869, 0.8672], ["O", 0.6506, 0.2879, 0.8201], ["O", 0.4894, 0.4847, 0.9678], ["Si", 0.8111, 0.3939, 0.8913], ["Si", 0.8247, 0.4938, 0.9534], ["O", 0.1843, 0.5533, 0.9166], ["O", 0.5231, 0.4239, 0.83], ["O", 0.9897, 0.1374, 0.8447], ["O", 0.1225, 0.991, 0.8082], ["B", 0.4455, 0.2163, 0.7104], ["Si", 0.0223, 0.8144, 0.8069], ["O", 0.3376, 0.7305, 0.7105], ["Si", 0.299, 0.5763, 0.6971], ["O", 0.6967, 0.3764, 0.6312], ["Si", 0.5261, 0.8779, 0.832], ["O", 0.4756, 0.0194, 0.9626], ["O", 0.0583, 0.5856, 0.7219], ["Si", 0.5744, 0.3224, 0.8462], ["Si", 0.1047, 0.4872, 0.7412], ["B", 0.0127, 0.0262, 0.6556], ["O", 0.3579, 0.822, 0.8235], ["Si", 0.6437, 0.0253, 0.7085], ["O", 0.6948, 0.4021, 0.8707], ["Si", 0.3296, 0.8749, 0.7053], ["O", 0.2087, 0.5747, 0.7681], ["O", 0.3073, 0.6488, 0.6257], ["O", 0.7571, 0.1921, 0.7154], ["O", 0.7862, 0.444, 0.7316], ["O", 0.9706, 0.4951, 0.9652], ["O", 0.4708, 0.6191, 0.7418], ["Si", 0.7912, 0.3005, 0.7427], ["O", 0.4769, 0.7028, 0.9105], ["O", 0.4828, 0.7939, 0.7743], ["O", 0.4758, 0.2739, 0.734], ["O", 0.3531, 0.8483, 0.917], ["B", 0.7629, 0.107, 0.9095], ["O", 0.8217, 0.1439, 0.629], ["O", 0.8096, 0.481, 0.9195], ["O", 0.2557, 0.3298, 0.836], ["O", 0.88, 0.5516, 0.6784], ["O", 0.3017, 0.8808, 0.6711], ["Si", 0.3383, 0.3537, 0.954], ["Si", 0.9485, 0.1528, 0.8117], ["O", 0.8363, 0.1563, 0.9665], ["Si", 0.3384, 0.5841, 0.9292], ["O", 0.6089, 0.7859, 0.8248], ["O", 0.6778, 0.8589, 0.6287], ["Si", 0.2267, 0.7822, 0.8463], ["Si", 0.1652, 0.1152, 0.7832], ["O", 0.1907, 0.8434, 0.6267], ["O", 0.1364, 0.0723, 0.6712], ["O", 0.128, 0.3606, 0.8788], ["Si", 0.1621, 0.5083, 0.639], ["Si", 0.3009, 0.1839, 0.6621], ["O", 0.0177, 0.5051, 0.6263], ["Si", 0.1424, 0.2391, 0.861], ["O", 0.8315, 0.6424, 0.9649], ["Si", 0.7482, 0.823, 0.8043], ["O", 0.6249, 0.0032, 0.9151], ["Si", 0.0729, 0.8581, 0.7433], ["Si", 0.909, 0.5826, 0.7134], ["O", 0.6484, 0.9968, 0.6742], ["Si", 0.757, 0.0004, 0.6501], ["Si", 0.4944, 0.8578, 0.9014], ["O", 0.4424, 0.1832, 0.8621], ["O", 0.6889, 0.2098, 0.7694], ["O", 0.189, 0.1372, 0.8787], ["O", 0.3355, 0.2048, 0.9647], ["O", 0.0119, 0.0029, 0.6266], ["O", 0.8329, 0.6572, 0.6292], ["O", 0.9572, 0.3499, 0.7518], ["O", 0.344, 0.4318, 0.9238], ["O", 0.4526, 0.9708, 0.6286], ["O", 0.6819, 0.3527, 0.9667], ["Si", 0.1264, 0.5093, 0.8838], ["O", 0.4469, 0.608, 0.6806], ["O", 0.8331, 0.9951, 0.8003], ["Si", 0.4807, 0.5018, 0.6619], ["O", 0.6692, 0.9105, 0.7272], ["O", 0.3297, 0.0686, 0.9159], ["O", 0.3393, 0.3468, 0.6683], ["O", 0.1716, 0.5259, 0.6727], ["O", 0.3352, 0.1656, 0.6288], ["O", 0.0794, 0.2042, 0.7884], ["Si", 0.7062, 0.194, 0.804], ["Si", 0.3771, 0.3777, 0.8116], ["O", 0.2447, 0.9152, 0.8669], ["O", 0.0385, 0.7708, 0.7738], ["O", 0.2075, 0.4502, 0.7208], ["O", 0.9683, 0.4856, 0.8773], ["O", 0.9876, 0.0154, 0.9646], ["O", 0.1963, 0.8682, 0.9612], ["O", 0.2154, 0.8889, 0.7253], ["O", 0.8898, 0.0056, 0.6684], ["O", 0.8673, 0.0717, 0.9179], ["O", 0.6312, 0.5133, 0.671], ["B", 0.3181, 0.8978, 0.6423], ["O", 0.8767, 0.2548, 0.8108], ["Si", 0.3753, 0.6158, 0.7711], ["Si", 0.3006, 0.0744, 0.881], ["Si", 0.7655, 0.5226, 0.6526], ["O", 0.3457, 0.6452, 0.9624], ["O", 0.9368, 0.7442, 0.7223], ["O", 0.1608, 0.3621, 0.6269], ["O", 0.3921, 0.5178, 0.7952], ["Si", 0.8484, 0.0226, 0.9517], ["O", 0.8563, 0.7678, 0.8158], ["Si", 0.5976, 0.7847, 0.751], ["O", 0.7135, 0.768, 0.7707], ["O", 0.791, 0.2351, 0.8978], ["O", 0.6141, 0.0334, 0.8167], ["O", 0.225, 0.649, 0.8637]]}, "structure_after_r2scan": {"lattice_angstrom": [[9.228, 5.328, 0.0], [-9.228, 5.328, 0.0], [0.0, 0.0, 46.215]], "sites_fractional": [["Si", 0.999, 0.498, 0.591], ["Si", 0.1674, 0.8318, 0.5917], ["Si", 0.0002, 0.9979, 0.5919], ["Si", 0.1634, 0.3325, 0.5915], ["Si", 0.3296, 0.6623, 0.5911], ["Si", 0.3323, 0.1645, 0.5928], ["Si", 0.496, 0.5, 0.5927], ["Si", 0.6671, 0.8333, 0.5932], ["Si", 0.4888, 0.9919, 0.594], ["Si", 0.6696, 0.3367, 0.5952], ["Si", 0.8324, 0.6627, 0.594], ["Si", 0.8288, 0.1595, 0.594], ["C", 0.165, 0.6653, 0.5778], ["C", 0.3312, 0.9998, 0.5784], ["C", 0.1667, 0.1666, 0.5796], ["C", 0.3313, 0.4974, 0.5779], ["C", 0.4987, 0.831, 0.5799], ["C", 0.5006, 0.3333, 0.5808], ["C", 0.6664, 0.6658, 0.5804], ["C", 0.8331, 0.9979, 0.579], ["C", 0.6614, 0.1634, 0.5823], ["C", 0.8326, 0.4985, 0.5793], ["C", 0.9982, 0.8296, 0.5799], ["C", 0.9937, 0.3274, 0.5789], ["Si", 0.1663, 0.6666, 0.5378], ["Si", 0.3333, 0.0002, 0.5382], ["Si", 0.1669, 0.167, 0.5385], ["Si", 0.3331, 0.4995, 0.5379], ["Si", 0.4998, 0.833, 0.5387], ["Si", 0.5005, 0.3333, 0.5391], ["Si", 0.6669, 0.6668, 0.539], ["Si", 0.8333, 0.9998, 0.5385], ["Si", 0.6654, 0.1662, 0.5396], ["Si", 0.833, 0.4997, 0.5385], ["Si", 0.9993, 0.832, 0.5387], ["Si", 0.9982, 0.3315, 0.5383], ["C", 0.1667, 0.5, 0.525], ["C", 0.3333, 0.8333, 0.525], ["C", 0.1667, 1.0, 0.525], ["C", 0.3333, 0.3333, 0.525], ["C", 0.5, 0.6667, 0.525], ["C", 0.5, 0.1667, 0.525], ["C", 0.6667, 0.5, 0.525], ["C", 0.8333, 0.8333, 0.525], ["C", 0.6667, 1.0, 0.525], ["C", 0.8333, 0.3333, 0.525], ["C", 0.0, 0.6667, 0.525], ["C", 0.0, 0.1667, 0.525], ["Si", 0.1667, 0.5, 0.484], ["Si", 0.3333, 0.8333, 0.484], ["Si", 0.1667, 1.0, 0.484], ["Si", 0.3333, 0.3333, 0.484], ["Si", 0.5, 0.6667, 0.484], ["Si", 0.5, 0.1667, 0.484], ["Si", 0.6667, 0.5, 0.484], ["Si", 0.8333, 0.8333, 0.484], ["Si", 0.6667, 1.0, 0.484], ["Si", 0.8333, 0.3333, 0.484], ["Si", 0.0, 0.6667, 0.484], ["Si", 0.0, 0.1667, 0.484], ["C", 0.1667, 0.6667, 0.4704], ["C", 0.3333, 0.0, 0.4704], ["C", 0.1667, 0.1667, 0.4704], ["C", 0.3333, 0.5, 0.4704], ["C", 0.5, 0.8333, 0.4704], ["C", 0.5, 0.3333, 0.4704], ["C", 0.6667, 0.6667, 0.4704], ["C", 0.8333, 0.0, 0.4704], ["C", 0.6667, 0.1667, 0.4704], ["C", 0.8333, 0.5, 0.4704], ["C", 0.0, 0.8333, 0.4704], ["C", 0.0, 0.3333, 0.4704], ["Si", 0.1667, 0.6667, 0.4295], ["Si", 0.3333, 0.0, 0.4295], ["Si", 0.1667, 0.1667, 0.4295], ["Si", 0.3333, 0.5, 0.4295], ["Si", 0.5, 0.8333, 0.4295], ["Si", 0.5, 0.3333, 0.4295], ["Si", 0.6667, 0.6667, 0.4295], ["Si", 0.8333, 0.0, 0.4295], ["Si", 0.6667, 0.1667, 0.4295], ["Si", 0.8333, 0.5, 0.4295], ["Si", 0.0, 0.8333, 0.4295], ["Si", 0.0, 0.3333, 0.4295], ["C", 1.0, 0.5, 0.416], ["C", 0.1667, 0.8333, 0.416], ["C", 0.0, 0.0, 0.416], ["C", 0.1667, 0.3333, 0.416], ["C", 0.3333, 0.6667, 0.416], ["C", 0.3333, 0.1667, 0.416], ["C", 0.5, 0.5, 0.416], ["C", 0.6667, 0.8333, 0.416], ["C", 0.5, 1.0, 0.416], ["C", 0.6667, 0.3333, 0.416], ["C", 0.8333, 0.6667, 0.416], ["C", 0.8333, 0.1667, 0.416], ["Si", 1.0, 0.5, 0.3751], ["Si", 0.1667, 0.8333, 0.3751], ["Si", 0.0, 0.0, 0.3751], ["Si", 0.1667, 0.3333, 0.3751], ["Si", 0.3333, 0.6667, 0.3751], ["Si", 0.3333, 0.1667, 0.3751], ["Si", 0.5, 0.5, 0.3751], ["Si", 0.6667, 0.8333, 0.3751], ["Si", 0.5, 1.0, 0.3751], ["Si", 0.6667, 0.3333, 0.3751], ["Si", 0.8333, 0.6667, 0.3751], ["Si", 0.8333, 0.1667, 0.3751], ["C", 0.1667, 0.6667, 0.3614], ["C", 0.3333, 0.0, 0.3614], ["C", 0.1667, 0.1667, 0.3614], ["C", 0.3333, 0.5, 0.3614], ["C", 0.5, 0.8333, 0.3614], ["C", 0.5, 0.3333, 0.3614], ["C", 0.6667, 0.6667, 0.3614], ["C", 0.8333, 0.0, 0.3614], ["C", 0.6667, 0.1667, 0.3614], ["C", 0.8333, 0.5, 0.3614], ["C", 0.0, 0.8333, 0.3614], ["C", 0.0, 0.3333, 0.3614], ["H", 0.1667, 0.6667, 0.3383], ["H", 0.3333, 0.0, 0.3383], ["H", 0.1667, 0.1667, 0.3383], ["H", 0.3333, 0.5, 0.3383], ["H", 0.5, 0.8333, 0.3383], ["H", 0.5, 0.3333, 0.3383], ["H", 0.6667, 0.6667, 0.3383], ["H", 0.8333, 0.0, 0.3383], ["H", 0.6667, 0.1667, 0.3383], ["H", 0.8333, 0.5, 0.3383], ["H", 0.0, 0.8333, 0.3383], ["H", 0.0, 0.3333, 0.3383], ["Si", 0.9986, 0.5002, 0.0007], ["Si", 0.1718, 0.8373, 0.9974], ["Si", 0.0004, 0.0023, 0.0004], ["Si", 0.1672, 0.3324, 0.0025], ["Si", 0.3343, 0.659, 0.9972], ["Si", 0.334, 0.171, 0.0006], ["Si", 0.5015, 0.4993, 0.0024], ["Si", 0.6723, 0.8388, 0.9989], ["Si", 0.496, 0.0018, 0.9977], ["Si", 0.6684, 0.3352, 0.0013], ["Si", 0.8345, 0.6651, 0.0001], ["Si", 0.8336, 0.1666, 0.0016], ["C", 0.1702, 0.6682, 0.0112], ["C", 0.3331, 0.0025, 0.0129], ["C", 0.1662, 0.1651, 0.0147], ["C", 0.3345, 0.5004, 0.015], ["C", 0.4995, 0.8332, 0.0104], ["C", 0.5018, 0.3328, 0.0149], ["C", 0.669, 0.6698, 0.0127], ["C", 0.8346, 0.0007, 0.0151], ["C", 0.6645, 0.1651, 0.0128], ["C", 0.8343, 0.501, 0.0154], ["C", 0.0029, 0.8343, 0.0117], ["C", 0.0006, 0.3347, 0.0138], ["Si", 0.1678, 0.6673, 0.0534], ["Si", 0.3331, 0.0005, 0.054], ["Si", 0.1664, 0.1658, 0.0549], ["Si", 0.3334, 0.5007, 0.0549], ["Si", 0.4997, 0.8332, 0.0531], ["Si", 0.5002, 0.3327, 0.055], ["Si", 0.6673, 0.6676, 0.0542], ["Si", 0.8334, 0.9998, 0.055], ["Si", 0.6655, 0.1657, 0.0542], ["Si", 0.8334, 0.5002, 0.0551], ["Si", 0.001, 0.8335, 0.0537], ["Si", 0.0001, 0.3337, 0.0547], ["C", 0.1667, 0.5, 0.068], ["C", 0.3333, 0.8333, 0.068], ["C", 0.1667, 1.0, 0.068], ["C", 0.3333, 0.3333, 0.068], ["C", 0.5, 0.6667, 0.068], ["C", 0.5, 0.1667, 0.068], ["C", 0.6667, 0.5, 0.068], ["C", 0.8333, 0.8333, 0.068], ["C", 0.6667, 1.0, 0.068], ["C", 0.8333, 0.3333, 0.068], ["C", 0.0, 0.6667, 0.068], ["C", 0.0, 0.1667, 0.068], ["Si", 0.1667, 0.5, 0.109], ["Si", 0.3333, 0.8333, 0.109], ["Si", 0.1667, 1.0, 0.109], ["Si", 0.3333, 0.3333, 0.109], ["Si", 0.5, 0.6667, 0.109], ["Si", 0.5, 0.1667, 0.109], ["Si", 0.6667, 0.5, 0.109], ["Si", 0.8333, 0.8333, 0.109], ["Si", 0.6667, 1.0, 0.109], ["Si", 0.8333, 0.3333, 0.109], ["Si", 0.0, 0.6667, 0.109], ["Si", 0.0, 0.1667, 0.109], ["C", 0.1667, 0.6667, 0.1226], ["C", 0.3333, 0.0, 0.1226], ["C", 0.1667, 0.1667, 0.1226], ["C", 0.3333, 0.5, 0.1226], ["C", 0.5, 0.8333, 0.1226], ["C", 0.5, 0.3333, 0.1226], ["C", 0.6667, 0.6667, 0.1226], ["C", 0.8333, 0.0, 0.1226], ["C", 0.6667, 0.1667, 0.1226], ["C", 0.8333, 0.5, 0.1226], ["C", 0.0, 0.8333, 0.1226], ["C", 0.0, 0.3333, 0.1226], ["Si", 0.1667, 0.6667, 0.1635], ["Si", 0.3333, 0.0, 0.1635], ["Si", 0.1667, 0.1667, 0.1635], ["Si", 0.3333, 0.5, 0.1635], ["Si", 0.5, 0.8333, 0.1635], ["Si", 0.5, 0.3333, 0.1635], ["Si", 0.6667, 0.6667, 0.1635], ["Si", 0.8333, 0.0, 0.1635], ["Si", 0.6667, 0.1667, 0.1635], ["Si", 0.8333, 0.5, 0.1635], ["Si", 0.0, 0.8333, 0.1635], ["Si", 0.0, 0.3333, 0.1635], ["C", 1.0, 0.5, 0.177], ["C", 0.1667, 0.8333, 0.177], ["C", 0.0, 0.0, 0.177], ["C", 0.1667, 0.3333, 0.177], ["C", 0.3333, 0.6667, 0.177], ["C", 0.3333, 0.1667, 0.177], ["C", 0.5, 0.5, 0.177], ["C", 0.6667, 0.8333, 0.177], ["C", 0.5, 1.0, 0.177], ["C", 0.6667, 0.3333, 0.177], ["C", 0.8333, 0.6667, 0.177], ["C", 0.8333, 0.1667, 0.177], ["Si", 1.0, 0.5, 0.2179], ["Si", 0.1667, 0.8333, 0.2179], ["Si", 0.0, 0.0, 0.2179], ["Si", 0.1667, 0.3333, 0.2179], ["Si", 0.3333, 0.6667, 0.2179], ["Si", 0.3333, 0.1667, 0.2179], ["Si", 0.5, 0.5, 0.2179], ["Si", 0.6667, 0.8333, 0.2179], ["Si", 0.5, 1.0, 0.2179], ["Si", 0.6667, 0.3333, 0.2179], ["Si", 0.8333, 0.6667, 0.2179], ["Si", 0.8333, 0.1667, 0.2179], ["C", 0.1667, 0.6667, 0.2316], ["C", 0.3333, 0.0, 0.2316], ["C", 0.1667, 0.1667, 0.2316], ["C", 0.3333, 0.5, 0.2316], ["C", 0.5, 0.8333, 0.2316], ["C", 0.5, 0.3333, 0.2316], ["C", 0.6667, 0.6667, 0.2316], ["C", 0.8333, 0.0, 0.2316], ["C", 0.6667, 0.1667, 0.2316], ["C", 0.8333, 0.5, 0.2316], ["C", 0.0, 0.8333, 0.2316], ["C", 0.0, 0.3333, 0.2316], ["H", 0.1667, 0.6667, 0.2547], ["H", 0.3333, 0.0, 0.2547], ["H", 0.1667, 0.1667, 0.2547], ["H", 0.3333, 0.5, 0.2547], ["H", 0.5, 0.8333, 0.2547], ["H", 0.5, 0.3333, 0.2547], ["H", 0.6667, 0.6667, 0.2547], ["H", 0.8333, 0.0, 0.2547], ["H", 0.6667, 0.1667, 0.2547], ["H", 0.8333, 0.5, 0.2547], ["H", 0.0, 0.8333, 0.2547], ["H", 0.0, 0.3333, 0.2547], ["O", 0.1856, 0.3303, 0.9676], ["Si", 0.3345, 0.9386, 0.9397], ["O", 0.3257, 0.2005, 0.7876], ["O", 0.4056, 0.1336, 0.6818], ["O", 0.4863, 0.5087, 0.6275], ["O", 0.0979, 0.9861, 0.7518], ["O", 0.4717, 0.9701, 0.7151], ["O", 0.7047, 0.8671, 0.9637], ["O", 0.0713, 0.7029, 0.8279], ["O", 0.5176, 0.8629, 0.8665], ["O", 0.6714, 0.2559, 0.8288], ["O", 0.4843, 0.4778, 0.9676], ["Si", 0.8048, 0.3828, 0.8922], ["Si", 0.8308, 0.4954, 0.9531], ["O", 0.1695, 0.5255, 0.9157], ["O", 0.5257, 0.384, 0.8262], ["O", 0.9874, 0.1067, 0.8437], ["O", 0.112, 0.9537, 0.8072], ["B", 0.4417, 0.1791, 0.7087], ["Si", 0.0111, 0.7773, 0.806], ["O", 0.3248, 0.6966, 0.7121], ["Si", 0.2869, 0.5455, 0.6972], ["O", 0.6921, 0.3649, 0.6307], ["Si", 0.5194, 0.8486, 0.8313], ["O", 0.4729, 0.0077, 0.9624], ["O", 0.0453, 0.552, 0.7222], ["Si", 0.5725, 0.2961, 0.8481], ["Si", 0.0902, 0.4505, 0.7408], ["B", 0.0108, 0.0145, 0.6556], ["O", 0.3511, 0.7946, 0.8234], ["Si", 0.6302, 0.9919, 0.7092], ["O", 0.6779, 0.3885, 0.8744], ["Si", 0.3168, 0.8391, 0.7049], ["O", 0.1956, 0.5318, 0.768], ["O", 0.3037, 0.6405, 0.6262], ["O", 0.7385, 0.1551, 0.7187], ["O", 0.7734, 0.4138, 0.7311], ["O", 0.9738, 0.4945, 0.9657], ["O", 0.4582, 0.5777, 0.7414], ["Si", 0.7758, 0.2727, 0.7441], ["O", 0.4664, 0.6819, 0.9102], ["O", 0.4674, 0.7509, 0.7742], ["O", 0.4734, 0.233, 0.7326], ["O", 0.3461, 0.8269, 0.9174], ["B", 0.7521, 0.0933, 0.9104], ["O", 0.8173, 0.1342, 0.6295], ["O", 0.8296, 0.4891, 0.919], ["O", 0.2604, 0.2891, 0.8362], ["O", 0.8726, 0.5243, 0.6778], ["O", 0.2962, 0.8456, 0.6705], ["Si", 0.3347, 0.3441, 0.9541], ["Si", 0.9445, 0.1171, 0.8106], ["O", 0.8362, 0.1518, 0.9666], ["Si", 0.3261, 0.5663, 0.929], ["O", 0.6009, 0.7544, 0.8245], ["O", 0.6775, 0.8493, 0.6286], ["Si", 0.2194, 0.7554, 0.846], ["Si", 0.1571, 0.0773, 0.7821], ["O", 0.1875, 0.8359, 0.6268], ["O", 0.134, 0.055, 0.6711], ["O", 0.1265, 0.3364, 0.8765], ["Si", 0.1588, 0.4979, 0.6389], ["Si", 0.2983, 0.1653, 0.6616], ["O", 0.0155, 0.497, 0.6264], ["Si", 0.1387, 0.2093, 0.8603], ["O", 0.8341, 0.6417, 0.9649], ["Si", 0.7385, 0.7867, 0.8037], ["O", 0.6155, 0.9831, 0.9143], ["Si", 0.0596, 0.8214, 0.7426], ["Si", 0.8974, 0.55, 0.7129], ["O", 0.6453, 0.9781, 0.6748], ["Si", 0.7552, 0.9894, 0.6501], ["Si", 0.4866, 0.837, 0.9008], ["O", 0.4346, 0.1575, 0.8625], ["O", 0.6788, 0.2009, 0.7726], ["O", 0.1781, 0.1065, 0.8796], ["O", 0.3337, 0.1971, 0.9649], ["O", 0.0111, 0.9968, 0.6266], ["O", 0.831, 0.6469, 0.6296], ["O", 0.942, 0.3171, 0.7521], ["O", 0.3364, 0.4162, 0.9236], ["O", 0.449, 0.9591, 0.6289], ["O", 0.6863, 0.3541, 0.9661], ["Si", 0.1155, 0.4796, 0.8826], ["O", 0.4373, 0.5847, 0.681], ["O", 0.8297, 0.9586, 0.7997], ["Si", 0.4771, 0.484, 0.662], ["O", 0.6512, 0.8715, 0.727], ["O", 0.325, 0.0472, 0.9158], ["O", 0.3403, 0.327, 0.6695], ["O", 0.163, 0.5048, 0.6727], ["O", 0.3325, 0.1554, 0.6282], ["O", 0.0762, 0.1704, 0.7877], ["Si", 0.7049, 0.1671, 0.8056], ["Si", 0.3734, 0.3364, 0.8101], ["O", 0.2375, 0.8886, 0.8665], ["O", 0.027, 0.7331, 0.773], ["O", 0.192, 0.4141, 0.7199], ["O", 0.9553, 0.45, 0.875], ["O", 0.987, 0.0116, 0.9649], ["O", 0.1942, 0.8562, 0.9617], ["O", 0.2009, 0.8537, 0.7241], ["O", 0.8883, 0.9942, 0.6685], ["O", 0.8603, 0.0621, 0.9181], ["O", 0.6306, 0.5024, 0.671], ["B", 0.3141, 0.8794, 0.6421], ["O", 0.875, 0.2199, 0.8093], ["Si", 0.3621, 0.5729, 0.7707], ["Si", 0.2926, 0.0474, 0.8811], ["Si", 0.7625, 0.509, 0.6521], ["O", 0.3349, 0.6326, 0.9619], ["O", 0.9227, 0.7104, 0.7218], ["O", 0.1598, 0.3535, 0.6267], ["O", 0.3808, 0.4754, 0.7947], ["Si", 0.8476, 0.0175, 0.952], ["O", 0.8449, 0.7289, 0.8151], ["Si", 0.5823, 0.7445, 0.7507], ["O", 0.701, 0.7319, 0.7702], ["O", 0.7739, 0.2239, 0.9019], ["O", 0.6078, 0.9999, 0.8144], ["O", 0.2162, 0.6226, 0.8636]]}, "definitions": "The barrier for holes is the channel's valence edge less the insulator's, and that for electrons is the insulator's conduction edge less the channel's. By our own rule, the glass's valence edge passes over one filled level for every 20 anions, which in oxides usually puts it 0.2 to 0.7 eV under the highest, and with nitrogen can put it further. Its conduction edge passes over up to as many empty levels that are spread over fewer than ten atoms.", "run_times": ["r²SCAN and HSE06 on the channel's crystal (8 atoms): 8 s on 16 vCPUs (Intel Xeon).", "melt, quench and vibrations of the glass with PET-MAD, 6 runs (118 atoms): 2,269 to 2,342 s each on 4 vCPUs (AMD EPYC).", "r²SCAN relaxation of the glass in the DFT code, 6 runs (118 atoms): 123 to 298 s each on 16 vCPUs (AMD EPYC).", "levels of the glass in the DFT code, once with HSE06 and twice with dielectric-dependent PBE0, 6 runs (118 atoms): 240 to 403 s each on 16 vCPUs (AMD EPYC, Intel Xeon).", "melt and quench of the insulator on the channel with PET-MAD, 10 runs (289 atoms): 617 to 1,754 s each on 16 vCPUs (AMD EPYC, Intel Xeon).", "r²SCAN relaxation of the stack in the DFT code, 10 runs (385 atoms): 186 to 475 s each on 16 vCPUs (Intel Xeon)."]}